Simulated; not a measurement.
{"formula": "BaSrAg2", "space_group": "Amm2", "property": "surface energy and work function", "of": {"face": "(0 0 1)", "terminations": ["Sr, with Ag at 0.81 Å beneath it as cut", "Ba, with Ag at 0.96 Å beneath it as cut"]}, "method": {"name": "r²SCAN on a slab", "program": "dft", "known_error": "In our r²SCAN tests, work functions were 0.2 eV too low on average and up to 0.7 (37 faces of 16 crystals), and five elements' mean surface energies within 21% of measurement; compounds' are untested."}, "notes": ["The surface stress is rough: in our test on one face of a metal, it went from 0.8 to 1.9 N/m with the mesh and the thickness.", "The cut breaks 18.0 Ba–Sr (4.31 Å), 4.5 Ba–Ag (3.55 Å) and 4.5 Sr–Ag (3.70 Å) bonds per nm², for the two new faces together.", "The slab's two sides differ, so its energy and stress are their means, and any pair of numbers is in the order of the terminations.", "The slab is bare and stoichiometric. A learned potential (PET-OMat) chose its cut and starting positions, from which r²SCAN relaxed it, with its middle held. A reconstruction may have been missed, and no other thickness was tried."], "caution": "Some of these results are doubtful; see the notes after them.", "values": {"mean_surface_energy_J_per_m2": 0.36, "work_function_eV": [2.37, 2.16], "mean_tensile_surface_stress_averaged_over_directions_N_per_m": 0.5, "outer_atoms_move_out_from_slab_middle_A": [{"Sr": 0.01}, {"Ba": 0.03}]}, "structure": {"cell": {"a": 4.864, "b": 4.571, "c": 12.269}, "sites": [["Ba", "2a", 0, 0, 0], ["Sr", "2b", 0.5, 0, 0.2774], ["Ag", "2a", 0, 0, 0.7111], ["Ag", "2b", 0.5, 0, 0.5787]], "relaxed_in": "r²SCAN", "starting_structure": "a calculated one from the Alexandria database", "slab": {"atoms": 12, "thickness_A": 18.4, "surface_cell": {"a": 4.57, "b": 4.86, "gamma": 90.0}}}, "ground_state": {"method": "r²SCAN", "program": "dft", "energy_above_hull_meV_per_atom": 8, "magnetic_order": "none"}, "notes_on_the_results": {"notes": ["The atoms of so soft a crystal can stay where the learned potential left them, with forces under the limit, so the outer atoms' moves are unsure."]}, "run_times": {"this_property": ["The learned potential PET-OMat, first guess at the structure, which DFT may not use (4 atoms): 27 s on 4 vCPUs (AMD EPYC).", "The learned potential PET-OMat, screening and relaxations of candidate slabs, 3 runs (at most 112 atoms): from 24 s (1 face) to 1.9 min (12 faces) on 16 vCPUs, summing to 2.8 min.", "r²SCAN relaxation in a fixed cell, 5 runs (cell with vacuum, 4 steps): from 27 s (12 atoms, 64 k-points) to 64 s (32 atoms, 24 k-points) on 16 vCPUs, summing to 3.6 min.", "r²SCAN single point, 7 runs: from 28 s (16 atoms, 108 k-points, cell with vacuum) to 1.9 min (32 atoms, 60 k-points, cell with vacuum) on 16 vCPUs, summing to 6.1 min.", "r²SCAN single point, 3 runs (4 atoms): from 65 s (2,016 k-points) to 94 s (1,728 k-points) on 4 vCPUs (Intel Xeon), summing to 4.0 min.", "Together these used 3.6 vCPU-hours.", "These runs were for 5 cuts of its faces together."]}}